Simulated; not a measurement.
{"formula": "RhPd6Zn5", "space_group": "Cmmm", "property": "optical response and colour of a metal", "method": {"name": "r²SCAN", "program": "dft", "known_error": "In our tests on 21 metals, its reflectance near 633 nm missed the measured one by 4 percentage points in the median, but by 19 to 28 in copper, TiN and AuAl₂, and in an earlier test by 38 in VN."}, "notes": ["The spectrum is that of independent particles, without local fields or spin–orbit coupling. The free electrons' damping isn't calculated, but taken as 0.1 eV. The transitions between bands are smeared by 0.1 eV, and their lifetimes, which would smooth peaks and dips, are left out.", "A reflectance is a flat surface's at normal incidence, and the colour is that of its mirror reflection in daylight. They and ε are means over polarisations. The film is free-standing and has that mean ε, and the sunlight is AM1.5G. The sphere is far smaller than the wavelength, and a value for a range is a mean over photon energy.", "The lowest plasmon is taken as the first energy at which ε₁ rises through zero with an ε₂ under 2, or under 5 if that zero is sharp."], "structure": {"cell": {"a": 4.064, "b": 12.245, "c": 6.796}, "sites": [["Rh", "2a", 0, 0, 0], ["Pd", "4l", 0, 0.5, 0.2687], ["Pd", "8n", 0, 0.17, 0.2541], ["Zn", "2d", 0, 0, 0.5], ["Zn", "4i", 0, 0.3458, 0], ["Zn", "4j", 0, 0.3331, 0.5]], "relaxed_in": "r²SCAN", "starting_structure": "a calculated one from the Alexandria database"}, "values": {"unscreened_plasma_energy_of_free_electrons_eV": 3.93, "least_unscreened_plasma_energy_over_polarisations_eV": 3.27, "polarisation_of_plasmon_and_onset": "along a", "lowest_plasmon_eV": null, "interband_onset_eV": null, "reflectance_percent": {"450 nm": 57, "550 nm": 60, "633 nm": 63, "650 nm": 64}, "permittivity_at_633_nm": {"ε1": -8.4, "ε2": 20}, "interband_ε2": {"0.5 eV": 77, "0.75 eV": 52, "1 eV": 51, "1.25 eV": 43, "1.5 eV": 31, "2 eV": 19, "3 eV": 11, "5 eV": 5.4}, "plasmonic_quality_−ε1/ε2_at_633_nm": 0.43, "colour_CIELAB": {"L*": 82, "a*": 0, "b*": 3, "C*": 3}, "sunlight_absorbed_by_an_opaque_piece_percent": 35, "daylight_through_a_10_nm_film_percent": 24, "width_of_hyperbolic_range_eV": 0.0, "absorption_of_a_small_sphere_in_water_um2_per_um3": {"400 to 700 nm": 18, "700 to 1350 nm": 3.9}, "mean_interband_ε2_from_800_to_2500_nm": 48}, "ground_state": {"method": "r²SCAN", "program": "dft", "energy_above_hull_meV_per_atom": 63, "magnetic_order": "none"}, "notes_on_the_results": {"notes": ["The free electrons' plasma energy is 3.93 eV (4.4 along a, 3.3 along b and 4.1 along c). The plasmon is given for light polarised along a, where the crystal conducts best. That polarisation's ε₁ first rises through zero at 5.20 eV, but with an ε₂ of 5.2 that is too damped to count as a plasmon. That polarisation has no plasmon up to 24 eV.", "For light polarised along a, the ε₂ of the transitions between bands is already over 1 at 0.3 eV, the lowest energy that is looked at, so no onset is given.", "At 633 nm, depending on the polarisation, it reflects 60% along a, 60% along b and 68% along c, a contrast of 8 points.", "The absorption of a small sphere of it in water has no strong, clear peak between 0.5 and 5 eV, but rises to 75 μm² per μm³ by 5 eV. The sphere's plasmon needs ε₁ near −3.5 and a small ε₂.", "From 5.06 eV to 5.95 eV, ε₁ is negative for one polarisation and positive for another, and that is the widest of several such stretches. But to count as hyperbolic it has to be larger in size than ε₂ in both, and no such range is 0.05 eV wide. Within that stretch it comes nearest at 5.84 eV, where ε is 0.03 + 5.4i along a, 0.18 + 5.3i along b and −0.43 + 4.7i along c."]}, "run_times": {"this_property": ["r²SCAN single point with independent-particle optics (12 atoms, 384 k-points, 182 bands, k·p interpolation between the k-points): 6.5 min on 4 vCPUs (Intel Xeon)."]}}